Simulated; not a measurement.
{"formula": "GdNiBi", "space_group": "F-43m", "property": "band gap", "method": {"name": "HSE06, without phonons or spin–orbit coupling, but for the values that name the coupling", "program": "dft", "known_error": "In our tests on eight compounds of Cr, Fe, Co or Ni without moments, HSE06's gap was always wider than the measured one, by 0.5 to 2.3 eV, about as much as it lay above plain r²SCAN's."}, "notes": ["Whether the gap is direct is judged in the zone of the magnetic cell, which is twice as large as the crystal's primitive cell and folds its bands.", "That is with the moments along c, and is only an estimate, since a magnet's band edges may be other states in the two methods.", "The remaining notes are on the crystal's structure and ground state.", "r²SCAN can choose the wrong magnetic order, or give one to a crystal that really has none."], "structure": {"cell": {"a": 6.491}, "sites": [["Gd", "4a", 0, 0, 0], ["Ni", "4c", 0.25, 0.25, 0.25], ["Bi", "4b", 0.5, 0.5, 0.5]], "relaxed_in": "r²SCAN", "starting_structure": "a calculated one from the Materials Project"}, "values": {"band_gap_eV": 0.36, "gap_type": "indirect", "least_direct_gap_eV": 1.22, "band_gap_with_spin_orbit_eV": 0.27}, "ground_state": {"method": "r²SCAN", "program": "dft", "energy_above_hull_meV_per_atom": 4, "band_gap_eV": 0.36, "band_gap_with_spin_orbit_eV": 0.27, "magnetic_order": "antiferromagnetic"}, "notes_on_the_results": {"notes": ["The gap with spin–orbit coupling is HSE06's, less the 0.09 eV that the coupling takes from the gap in r²SCAN on this structure.", "The coupling changes the ground state's gap, and its direct gaps on average, by so little that the bands are taken not to be inverted by it."]}, "run_times": {"this_property": ["HSE06 single point with band energies (6 atoms, 49 k-points, bands at 2 k-points, spin-polarised): 27 s on 16 vCPUs (AMD EPYC).", "PBEsol+U single point, 2 runs (6 atoms, 25 k-points, spin-polarised): 6 to 7 s each on 4 vCPUs (AMD EPYC).", "PBEsol+U search for the lowest filling of the orbitals (6 atoms, 25 k-points, spin-polarised, light settings): 10 s on 4 vCPUs (AMD EPYC).", "HSE06 single point with band energies (6 atoms, 49 k-points, bands at 2 k-points, spin-polarised): 90 s on 16 vCPUs (AMD EPYC).", "Together these used 33 vCPU-minutes."]}}